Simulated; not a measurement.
{"formula": "CrMnFe2N", "space_group": "P4/mmm", "property": "Bader charges", "method": {"name": "r²SCAN, with Bader's analysis of the density", "program": "our DFT code", "known_error": "In our tests on over 100 crystals, our DFT code's and VASP's mean charges of an element differed by 0.01 e in the median, and by about 0.3 e at most, in perchlorates, where our DFT code's match a calculation with all the electrons."}, "notes": ["A Bader charge is not an oxidation state: in a salt it's usually smaller, and in an alloy it also counts how the atoms share the space.", "Our own script averages the atoms' charges, and gives any maximum of the density on a bond between two like atoms of a non-metal or metalloid to those atoms.", "Electrons between the atoms, as in an electride, count as an atom's unless the density has a maximum there.", "The remaining notes are on the crystal's structure and ground state.", "r²SCAN can give a metal moments that are too large, or that the real one lacks, and can choose the wrong order.", "r²SCAN puts the magnetic metals Cr, Fe and Co too low in energy beside many of their compounds, so this crystal's energy above the hull may be too high."], "structure": {"cell": {"a": 3.821, "c": 3.939}, "sites": [["Cr", "1a", 0, 0, 0], ["Mn", "1c", 0.5, 0.5, 0], ["Fe", "2e", 0, 0.5, 0.5], ["N", "1b", 0, 0, 0.5]], "relaxed_in": "r²SCAN", "starting_structure": "a calculated one from the Alexandria database"}, "values": {"mean_charges_e": {"Cr": 0.73, "Mn": 0.22, "Fe": 0.32, "N": -1.59}, "mean_basin_volumes_Å3": {"Cr": 11.3, "Mn": 13.6, "Fe": 11.9, "N": 8.8}}, "ground_state": {"method": "r²SCAN", "program": "our DFT code", "energy_above_hull_meV_per_atom": 206, "magnetic_order": "ferrimagnetic"}, "run_times": {"this_property": ["Our DFT code, r²SCAN single point with Bader charges (5 atoms, 1,568 k-points, spin-polarised): 81 s on 4 vCPUs (Intel Xeon)."]}}